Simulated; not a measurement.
{"material": "amorphous P₀.₈Ti₀.₂O₂.₄ on 4H-SiC", "family": "amorphous insulators on GaN and silicon carbide", "design": {"channel": "4H-SiC", "host": "P", "guest": "Ti", "share": 0.2, "nitrogen": 0}, "what": "one cell of amorphous P₀.₈Ti₀.₂O₂.₄", "formula": "Ti6O72P24", "method": "Quenched from the melt with the learned potential PET-MAD, which also gave the vibrations, and relaxed with its cell in r²SCAN (our DFT code). The gap with vibrations is from one snapshot, so its difference from the gap at rest is noisy. A gap is at Γ. It passes over one filled level for every 20 anions, and up to as many empty ones that are spread over fewer than ten atoms. The optical permittivity is from r²SCAN in VASP.", "check_against_measurements": {"summary": "Barriers for holes were compared with 18 photoemission values from three groups, mostly of simple oxides on GaN. A change of insulator within one group's values was 0.63 eV off, against 1.03 eV for predicting no change, but among the metal oxides alone it was hardly better than predicting no change. Barriers for electrons failed the same check (1.6 eV off, no better than no change), and oxynitrides, the interface's own dipole and the other properties are unchecked.", "properties": {"barrier for holes": {"bar": "missed, with an error in a change of 0.63 eV, where 0.5 was allowed and predicting no change gives 1.03", "least_change_taken_as_resolved": "0.65 eV"}}, "failed": {"barrier for electrons": "an error in a change of 1.63 eV, against a bar of 0.50 and 1.60 for predicting no change"}}, "known_limit": "Against 12 measured cases on GaN and SiC, ten of this method's conduction edges were within about 0.8 eV, as often high as low. MgO's was about 3 eV too low, and that of an oxide of Al and Ti 1.5 eV too high. So a change in the barrier for electrons between insulators was no better than predicting none.", "caveats": ["By our own rule, a cell is partly crystallised if its cations' strongest Bragg peak is over half a perfect crystal's. Glassy ones have 0.15 to 0.4 of it, and some lie between.", "The hybrid's gaps of these glasses can miss those of real films by about 2 eV either way. Silica's is 9.9 eV against a measured 8.9 (Afanas'ev and Stesmans, 2000), and MgO's barriers on GaN are 2.3 eV for holes and 0.1 for electrons, against a measured 1.2 and 2.8 (Supardan and colleagues, 2019)."], "quench_ps": 13.8, "partly_crystallised": false, "density_g_cm3": 2.269, "optical_permittivity_zz": 2.5, "gap_ev": {"r2scan": 3.26, "hse06": 4.508, "dielectric_dependent_pbe0": 6.798, "dielectric_dependent_pbe0_with_vibrations": 6.479}, "cations": {"P": {"anions_around": 4.042, "median_bond_angstrom": 1.563}, "Ti": {"anions_around": 5.333, "median_bond_angstrom": 1.939}}, "largest_force_left_ev_angstrom": 0.261, "structure_from_learned_potential": {"lattice_angstrom": [[12.597, 0.0, 0.0], [0.0, 12.597, 0.0], [0.0, 0.0, 12.597]], "sites_fractional": [["O", 0.5162, 0.9696, 0.8991], ["O", 0.5341, 0.7767, 0.8348], ["O", 0.5069, 0.8138, 0.0296], ["O", 0.211, 0.2134, 0.4667], ["P", 0.3095, 0.5296, 0.9045], ["Ti", 0.0312, 0.3628, 0.5716], ["O", 0.7396, 0.4211, 0.7383], ["P", 0.2798, 0.7614, 0.9551], ["O", 0.2568, 0.8345, 0.7033], ["O", 0.1094, 0.8318, 0.169], ["P", 0.2632, 0.2791, 0.5596], ["O", 0.4559, 0.5231, 0.4523], ["O", 0.5939, 0.5071, 0.2594], ["O", 0.1878, 0.6529, 0.7227], ["O", 0.3798, 0.4738, 0.8334], ["P", 0.0824, 0.2111, 0.446], ["P", 0.8763, 0.9881, 0.3292], ["P", 0.3753, 0.4723, 0.5378], ["O", 0.9152, 0.4515, 0.0433], ["P", 0.4869, 0.8599, 0.9128], ["O", 0.7667, 0.3787, 0.1314], ["O", 0.3274, 0.2226, 0.6358], ["O", 0.2916, 0.5422, 0.5782], ["P", 0.2845, 0.7133, 0.6688], ["O", 0.4692, 0.6519, 0.1961], ["O", 0.6521, 0.8021, 0.4502], ["O", 0.6344, 0.5856, 0.7856], ["O", 0.9271, 0.9607, 0.4371], ["O", 0.9033, 0.3447, 0.654], ["O", 0.4037, 0.8819, 0.2526], ["O", 0.8675, 0.6328, 0.4068], ["O", 0.4754, 0.447, 0.6135], ["O", 0.8324, 0.0906, 0.3054], ["P", 0.6876, 0.8204, 0.3331], ["O", 0.3582, 0.8429, 0.9027], ["O", 0.3928, 0.6832, 0.7016], ["O", 0.1697, 0.7707, 0.9244], ["O", 0.8354, 0.5768, 0.8067], ["O", 0.5346, 0.8248, 0.6111], ["O", 0.5715, 0.6197, 0.5868], ["O", 0.8999, 0.4947, 0.2465], ["P", 0.8439, 0.4737, 0.1387], ["P", 0.723, 0.5148, 0.8218], ["P", 0.558, 0.51, 0.5348], ["O", 0.6352, 0.9874, 0.5314], ["O", 0.6524, 0.457, 0.4969], ["O", 0.0122, 0.6924, 0.528], ["Ti", 0.8064, 0.3463, 0.9864], ["O", 0.9511, 0.9372, 0.241], ["P", 0.1161, 0.5659, 0.7786], ["Ti", 0.9967, 0.8429, 0.494], ["O", 0.2565, 0.745, 0.5498], ["O", 0.0713, 0.4869, 0.7074], ["O", 0.0323, 0.2091, 0.5601], ["O", 0.6863, 0.2728, 0.9221], ["O", 0.5051, 0.4979, 0.0682], ["O", 0.8851, 0.7101, 0.9553], ["O", 0.4802, 0.8923, 0.4347], ["P", 0.5775, 0.8891, 0.5182], ["P", 0.7567, 0.1768, 0.8874], ["O", 0.8527, 0.2052, 0.9633], ["O", 0.8396, 0.633, 0.6011], ["O", 0.5022, 0.0541, 0.3082], ["P", 0.927, 0.6078, 0.5085], ["O", 0.891, 0.3734, 0.854], ["O", 0.7185, 0.4738, 0.9325], ["O", 0.7811, 0.8956, 0.3276], ["O", 0.1102, 0.886, 0.5741], ["P", 0.2316, 0.8723, 0.5821], ["O", 0.1854, 0.5246, 0.874], ["O", 0.2967, 0.953, 0.5338], ["O", 0.0492, 0.8139, 0.3621], ["O", 0.0588, 0.1299, 0.3679], ["O", 0.9651, 0.4971, 0.5184], ["O", 0.0276, 0.6283, 0.8399], ["O", 0.8661, 0.8312, 0.5814], ["Ti", 0.5658, 0.7094, 0.706], ["O", 0.7129, 0.7166, 0.282], ["O", 0.785, 0.5833, 0.1312], ["P", 0.8256, 0.7462, 0.6543], ["O", 0.3344, 0.6513, 0.9161], ["Ti", 0.4296, 0.7822, 0.146], ["O", 0.3064, 0.7623, 0.0761], ["O", 0.7943, 0.223, 0.7657], ["O", 0.0554, 0.3327, 0.4261], ["O", 0.3063, 0.4915, 0.0248], ["O", 0.9359, 0.7395, 0.2207], ["P", 0.4001, 0.4241, 0.0818], ["P", 0.5039, 0.5336, 0.1935], ["Ti", 0.8433, 0.6367, 0.2573], ["P", 0.8383, 0.3373, 0.7526], ["O", 0.7239, 0.0678, 0.8745], ["P", 0.908, 0.6678, 0.8517], ["O", 0.5918, 0.8703, 0.2724], ["O", 0.3938, 0.4643, 0.204], ["O", 0.3343, 0.3658, 0.4908], ["O", 0.903, 0.7494, 0.7539], ["O", 0.4004, 0.313, 0.0562], ["P", 0.0206, 0.8297, 0.2416], ["O", 0.1741, 0.3521, 0.6044], ["P", 0.4886, 0.9412, 0.3185], ["O", 0.7137, 0.7571, 0.6917]]}, "structure_after_r2scan": {"lattice_angstrom": [[12.391, 0.424, 0.312], [0.424, 10.413, 0.14], [0.312, 0.14, 12.408]], "sites_fractional": [["O", 0.4634, 0.0599, 0.8573], ["O", 0.5201, 0.821, 0.8139], ["O", 0.4816, 0.8812, 0.0052], ["O", 0.271, 0.2291, 0.452], ["P", 0.287, 0.5332, 0.9486], ["Ti", 0.0596, 0.3367, 0.5925], ["O", 0.7716, 0.3844, 0.7362], ["P", 0.2452, 0.8302, 0.9584], ["O", 0.2921, 0.8193, 0.6394], ["O", 0.1105, 0.7288, 0.1419], ["P", 0.2845, 0.182, 0.574], ["O", 0.4627, 0.4601, 0.4959], ["O", 0.5542, 0.5422, 0.2894], ["O", 0.2077, 0.6539, 0.7435], ["O", 0.3755, 0.474, 0.8826], ["P", 0.1641, 0.3156, 0.4117], ["P", 0.9164, 0.0162, 0.2821], ["P", 0.4167, 0.4044, 0.6073], ["O", 0.8806, 0.3806, 0.0717], ["P", 0.4555, 0.9246, 0.883], ["O", 0.7069, 0.3262, 0.1355], ["O", 0.3201, 0.047, 0.5864], ["O", 0.3198, 0.4878, 0.6533], ["P", 0.3084, 0.658, 0.655], ["O", 0.4299, 0.6962, 0.1826], ["O", 0.6649, 0.8965, 0.4534], ["O", 0.6537, 0.5926, 0.7692], ["O", 0.9764, 0.0005, 0.3878], ["O", 0.9497, 0.2566, 0.6819], ["O", 0.4342, 0.9852, 0.2281], ["O", 0.8531, 0.6168, 0.4136], ["O", 0.5292, 0.4089, 0.6587], ["O", 0.8825, 0.1414, 0.2379], ["P", 0.6977, 0.8927, 0.3318], ["O", 0.3319, 0.8854, 0.8759], ["O", 0.4213, 0.6591, 0.6973], ["O", 0.1354, 0.8521, 0.9249], ["O", 0.8511, 0.5675, 0.8139], ["O", 0.5129, 0.8609, 0.5867], ["O", 0.5939, 0.6161, 0.5663], ["O", 0.8319, 0.4329, 0.2734], ["P", 0.7934, 0.4198, 0.1584], ["P", 0.7372, 0.5002, 0.817], ["P", 0.586, 0.475, 0.5444], ["O", 0.587, 0.088, 0.5667], ["O", 0.6765, 0.4006, 0.4933], ["O", 0.0062, 0.6711, 0.5257], ["Ti", 0.7774, 0.2808, 0.9973], ["O", 0.9795, 0.9224, 0.1973], ["P", 0.1218, 0.563, 0.7931], ["Ti", 0.009, 0.8457, 0.4672], ["O", 0.2649, 0.6576, 0.5346], ["O", 0.0893, 0.4638, 0.7218], ["O", 0.0688, 0.2399, 0.468], ["O", 0.6652, 0.2188, 0.907], ["O", 0.4744, 0.4735, 0.1055], ["O", 0.8684, 0.742, 0.9561], ["O", 0.4825, 0.9891, 0.4182], ["P", 0.5578, 0.9709, 0.519], ["P", 0.7338, 0.091, 0.8847], ["O", 0.8134, 0.103, 0.9788], ["O", 0.8246, 0.6486, 0.6084], ["O", 0.4976, 0.1964, 0.3031], ["P", 0.91, 0.5897, 0.5179], ["O", 0.8932, 0.3, 0.8776], ["O", 0.7134, 0.4509, 0.9284], ["O", 0.8148, 0.929, 0.3191], ["O", 0.1338, 0.8696, 0.5284], ["P", 0.2557, 0.8167, 0.5189], ["O", 0.1692, 0.5141, 0.903], ["O", 0.3123, 0.8551, 0.4195], ["O", 0.0457, 0.7669, 0.3376], ["O", 0.1691, 0.3365, 0.2957], ["O", 0.9342, 0.4524, 0.5494], ["O", 0.0259, 0.6583, 0.8304], ["O", 0.8749, 0.8759, 0.5628], ["Ti", 0.5625, 0.7336, 0.6894], ["O", 0.6913, 0.7595, 0.2902], ["O", 0.7492, 0.564, 0.1417], ["P", 0.816, 0.7934, 0.6449], ["O", 0.2914, 0.681, 0.9642], ["Ti", 0.407, 0.8619, 0.1312], ["O", 0.2758, 0.879, 0.0709], ["O", 0.8044, 0.1369, 0.7714], ["O", 0.1533, 0.4293, 0.4921], ["O", 0.2712, 0.4811, 0.0679], ["O", 0.9156, 0.7016, 0.2087], ["P", 0.3628, 0.4037, 0.1371], ["P", 0.4661, 0.5548, 0.2163], ["Ti", 0.8036, 0.619, 0.2688], ["P", 0.8597, 0.2667, 0.7678], ["O", 0.6949, 0.9661, 0.8666], ["P", 0.8992, 0.694, 0.8506], ["O", 0.6255, 0.9948, 0.2704], ["O", 0.3559, 0.483, 0.2487], ["O", 0.3855, 0.2663, 0.6069], ["O", 0.8812, 0.7924, 0.7512], ["O", 0.3604, 0.2664, 0.131], ["P", 0.0215, 0.7726, 0.2154], ["O", 0.1867, 0.238, 0.6421], ["P", 0.5023, 0.0578, 0.3045], ["O", 0.6988, 0.8256, 0.6695]]}, "run_times": ["r²SCAN and HSE06 on the channel's crystal in our DFT code (8 atoms): 8 s on 16 vCPUs (Intel Xeon).", "melt, quench and vibrations of the glass with PET-MAD, 6 runs (102 atoms): 965 to 1,821 s each on 4 vCPUs (AMD EPYC, Intel Xeon).", "r²SCAN relaxation of the glass in our DFT code, 6 runs (102 atoms): 288 to 1,166 s each on 16 vCPUs (AMD EPYC, Intel Xeon).", "levels of the glass in our DFT code, once with HSE06 and twice with dielectric-dependent PBE0, 6 runs (102 atoms): 188 to 646 s each on 16 vCPUs (AMD EPYC, Intel Xeon).", "melt and quench of the insulator on the channel with PET-MAD, 10 runs (282 atoms): 1,175 to 1,915 s each on 16 vCPUs (AMD EPYC).", "r²SCAN relaxation of the stack in our DFT code, 10 runs (378 atoms): 286 to 850 s each on 16 vCPUs (AMD EPYC, Intel Xeon)."]}